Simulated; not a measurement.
{"formula": "C9H8BrNO2", "space_group": "P-1", "property": "effective masses", "method": {"name": "r²SCAN+rVV10 without spin–orbit coupling or phonons, as the bare bands' conductivity masses, averaged over each edge's carriers at 300 K", "program": "The DFT code and BoltzTraP2 26.3.1", "known_error": "We have no test on crystals of molecules or on bands as narrow as its electrons', whose masses depend strongly on the functional, and whose real carriers often hop as small polarons."}, "notes": ["A carrier's mass is the harmonic mean over directions.", "The distance to the next band is the least at one k-point, among the states within 0.1 eV of the edge.", "Values are capped at 50 mₑ. A heavier mass is only rough, and the interpolation's noise can make it far too light.", "Coordinates of k are in the reciprocal axes of the conventional cell."], "caution": "The crystal's structure or ground state is in some doubt; see the notes after the results.", "structure": {"cell": {"a": 6.844, "b": 6.886, "c": 9.593, "alpha": 102.87, "beta": 95.34, "gamma": 104.39}, "sites": [["C", "2i", 0.0033, 0.2759, 0.0615], ["C", "2i", 0.0317, 0.6863, 0.6839], ["C", "2i", 0.0944, 0.8651, 0.2844], ["C", "2i", 0.0889, 0.3236, 0.2083], ["C", "2i", 0.105, 0.2293, 0.8123], ["C", "2i", 0.1441, 0.2882, 0.9584], ["C", "2i", 0.211, 0.7762, 0.9731], ["C", "2i", 0.2428, 0.7404, 0.7221], ["C", "2i", 0.3325, 0.7842, 0.866], ["H", "2i", 0.0383, 0.3466, 0.428], ["H", "2i", 0.0754, 0.9376, 0.3931], ["H", "2i", 0.1771, 0.7501, 0.2924], ["H", "2i", 0.1898, 0.9837, 0.2426], ["H", "2i", 0.2539, 0.3703, 0.2383], ["H", "2i", 0.285, 0.803, 0.0828], ["H", "2i", 0.3037, 0.3554, 1.0058], ["H", "2i", 0.4969, 0.8223, 0.8941], ["O", "2i", 0.2546, 0.2346, 0.6069], ["O", "2i", 0.4575, 0.3327, 0.8114], ["N", "2i", 0.2842, 0.268, 0.7399], ["Br", "2i", 0.4124, 0.7486, 0.5779]], "relaxed_in": "r²SCAN+rVV10", "starting_structure": "a measured one from the Crystallography Open Database"}, "values": {"electron_mass_mₑ": 6.3, "electron_masses_by_direction_mₑ": {"along [10−1]": 3.3, "along b": 6.2, "at 26° from [111]": "over 50"}, "electron_density_of_states_mass_mₑ": 8.2, "effective_density_of_conduction_states_at_300_K_per_cm3": 5.9e+20, "conduction_bottom_at": "zone-boundary point k = (0, 0, 0.5)", "distance_to_the_next_conduction_band_eV": 0.12, "hole_mass_mₑ": 1.9, "hole_masses_by_direction_mₑ": {"at 14° from [10−1]": 0.83, "at 12° from b": 2.8, "at 25° from [111]": 22}, "hole_density_of_states_mass_mₑ": 3.1, "effective_density_of_valence_states_at_300_K_per_cm3": 1.4e+20, "valence_top_at": "Γ", "distance_to_the_next_valence_band_eV": 0.27}, "ground_state": {"method": "r²SCAN+rVV10", "program": "dft", "energy_above_hull_meV_per_atom": 425, "magnetic_order": "none"}, "notes_on_the_results": {"notes": ["Electrons, whose edge lies at the zone-boundary point k = (0, 0, 0.5): 3.29 mₑ along [10−1], 6.18 along b and 94 at 26° from [111], with a harmonic mean of 6.30. Their density-of-states mass, with all bands and valleys, is 8.19 mₑ. At the edge's own wavevector, the next band lies 0.48 eV higher. Among the states within 0.1 eV of the edge, that vertical distance falls to about 0.12 eV.", "The remaining notes are on the crystal's structure and ground state.", "Its volume ends 9% smaller and its cell's b ends 7% shorter than in the measured structure from which it began. The calculation leaves out thermal and zero-point expansion.", "In our tests on crystals of molecules, so narrow a gap in r²SCAN+rVV10 was typically 25 to 40% narrower than HSE06's, which may itself be too narrow."]}, "run_times": {"this_property": ["r²SCAN+rVV10 single point with band energies, 5 runs (42 atoms, 24 k-points): from 12 s (bands at 62 k-points) to 29 s (bands at 320 k-points) on 16 vCPUs (AMD EPYC), summing to 1.9 min.", "BoltzTraP2, band interpolation and Boltzmann transport (42 atoms, 4 bands, 598 irreducible k-points): 4 s on 4 vCPUs (AMD EPYC).", "Together these used 30 vCPU-minutes."]}}